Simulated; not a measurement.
{"step": "Al(N(CH3)2)(acac)* → Al(N(CH3)2)* + acac*", "abbreviations": {"acac": "acetylacetonate, C5H7O2"}, "face": "Al₃Sc(111)", "about": "Part of a network of reactions for the thermal atomic layer deposition of Al3Sc on itself. The slab was cut from the crystal at rev-vdW-DF2's lattice (a = 4.094 Å), and is 7.3 Å thick, with its lowest 50% of atoms held and Al and Sc outermost. In rev-vdW-DF2 it had the lowest surface energy of 9 endings of 5 low-index faces that aren't polar, each in its smallest cell, at chemical potentials midway between those of the film's equilibria with its two neighbouring solids. In rev-vdW-DF2's tests of this slab with Cl, CO and an adatom, a finer k-mesh than the energies' moved an energy of adsorption by up to 0.03 eV (2.3%), a wider cell (where the site was the same) by 0.04 eV (2.8%), and more held layers by 0.11 eV (7.6%), where the percentages are of those energies' mean size.", "method": "Plane-wave PAW DFT in our DFT code. rev-vdW-DF2 made the structures and vibrations, from starts that learned potentials proposed, and r²SCAN+rVV10, optB88-vdW and RPBE are single points on those structures. optB88-vdW is close kin to rev-vdW-DF2, so their agreement shows little, and RPBE has no dispersion, so it binds large fragments too weakly. A star marks what is adsorbed. Each fragment is alone in its cell on a clean face, where a film that grows is crowded and rough. Energies are electronic, with no zero-point energy unless they say so. The slab is Al84Sc28, with its lowest 56 atoms held, in a cell of 2.03 nm² by 25 Å, with a dipole correction. Its k-mesh is 2×2 shifted for structures and 2×2 shifted for energies, which are extrapolated from a Gaussian smearing of 0.2 eV. Each energy had a search for lower electronic states. rev-vdW-DF2's also tested for a magnet, and the other methods have spin only where it found one. Wavenumbers are with the slab held still, so by the reduced mass the stretch of a bond to one of its atoms is too low, by up to about half where that atom is much the lighter. Reactants and products are each at their lowest found, and apart, from runs that aren't among those timed here. Atoms count as bonded within 1.22 times the sum of their covalent radii plus 0.1 Å, and hollows of different stacking aren't told apart.", "search": "The learned potential PET-MAD began 32 scans, and refined the lowest, which it also tried at 24 other places. Another learned potential climbed from 32 copies of the lowest tops. DFT tried 1 of the lowest paths, and a lower one may exist. Moves between sites and conformers are taken to be faster than the step. One calculator jumped between all these structures, which is the likely cause of any warning on its trajectory's energy.", "known_errors": ["Against 15 barriers of small molecules on Ru, Rh, Ir and NiAl, derived from measurements (three are those of functionals that match molecular beams, one of them RPBE), the mean absolute error was 0.41 eV (46% of the mean size) in rev-vdW-DF2, 0.50 (55%) in r²SCAN+rVV10, 0.35 (39%) in optB88-vdW and 0.16 (18%) in RPBE. On average rev-vdW-DF2 put the 7 from the gas 0.56 eV (77%) too low, the 5 splittings on the surface 0.29 eV (31%) too low and the 3 recombinations 0.28 eV (22%) too high. In rev-vdW-DF2, 29 differences between them of over 0.2 eV (0.87 on average) were 58% off, and 86% had the right sign. So rev-vdW-DF2 missed our pass mark (0.2 eV and 25%, with differences under 50% off and 85% right in sign). RPBE met it. Trends between faces are barely tested. No measured case had a halogen, a precursor or a large ligand, or was on Mo or a silicide.", "In all 26 whole reactions that were checked against tabulated enthalpies (of metal halides, carbonyls and RuO₄), all four methods put the way from the gaseous precursor to the film too far uphill, by a mean 1.6 to 1.9 eV a molecule (47% to 57% of the mean size). Their spread doesn't show this error, and how it's shared among the steps is unknown.", "A random 162 steps were searched again on PET-MAD alone, about three times as hard and from another seed. In rev-vdW-DF2 its top was over 0.1 eV lower (about 14% of a typical barrier) in 24, and that much higher in 11. Only 10 of the lower ones were converged saddles that lead to the products, and those were at most 0.5 eV lower.", "As a test of the program alone, VASP made r²SCAN+rVV10 single points on the same structures for 1099 steps of smaller fragments without spin. Its barriers differed from our DFT code's by a mean 0.004 eV (0.6% of their mean size), and by at most 0.03."], "outcome": "The top is a saddle that was converged on DFT's forces, with a negative curvature along its mode. DFT relaxations from its two sides gave the structures before and after it. Those could stop at 0.05 eV/Å, so either may be a shelf and no true minimum. It's the highest point of a path of several stages, not all of which DFT followed.", "top_above_the_reactants_eV": {"rev-vdW-DF2": 0.95, "r²SCAN+rVV10": 1.09, "optB88-vdW": 0.94, "RPBE": 1.34, "range": "0.40 eV, 37% of their mean size (0.15 eV without RPBE)"}, "reaction_energy_eV": {"rev-vdW-DF2": 0.45, "r²SCAN+rVV10": 0.42, "optB88-vdW": 0.48, "RPBE": 0.18, "range": "0.30 eV, 78% of their mean size (0.06 eV without RPBE)", "signs": "agree"}, "rates": {"about": "By transition-state theory, at kT/h over the highest in free energy of the top and the two sides, with no tunnelling, diffusion or count of equivalent paths. Where two fragments meet, a constant is per site, and is to be multiplied by both coverages. The adsorbate's atoms vibrate harmonically on a rigid slab, with imaginary modes and those under 50 cm⁻¹ raised to that, which understates the entropy of what is loosely bound.", "°C": [200, 300, 400], "forward": {"rev-vdW-DF2_zero_point_change_to_the_top_eV": -0.09, "rev-vdW-DF2_prefactor_over_the_top_at_300_°C_per_s": "7.7e+12", "log10_rate_constant_per_s": {"rev-vdW-DF2": [3.7, 5.3, 6.5], "r²SCAN+rVV10": [2.1, 4.1, 5.4], "optB88-vdW": [3.7, 5.4, 6.6], "RPBE": [-0.5, 1.9, 3.6], "range": [4.2, 3.5, 3.0], "range_without_RPBE": [1.6, 1.3, 1.2]}}, "backward": {"rev-vdW-DF2_zero_point_change_to_the_top_eV": -0.03, "rev-vdW-DF2_prefactor_over_the_top_at_300_°C_per_s": "3.3e+11", "log10_rate_constant_per_s": {"rev-vdW-DF2": [6.6, 7.4, 8.0], "r²SCAN+rVV10": [4.7, 5.9, 6.7], "optB88-vdW": [7.0, 7.8, 8.3], "RPBE": [-0.5, 1.6, 3.1], "range": [7.5, 6.2, 5.2], "range_without_RPBE": [2.3, 1.9, 1.6]}}}, "in_rev-vdW-DF2": {"apart": {"Al(N(CH3)2)(acac)*": "Al to 1 Al and 1 Sc; N to 1 Sc", "Al(N(CH3)2)*": "Al to 3 Al", "acac*": "O to 1 Al and 1 Sc (×2)"}, "along_the_path": {"before": {"eV_against_the_top_on_the_structures_mesh": -0.33, "parting_Al1–O7_Å": 1.83, "bonded": "Al to 2 Al and 1 Sc; C to 1 Sc; H to 1 Sc; C to 1 Al and 1 Sc; O to 1 Al; O to 1 Al and 1 Sc"}, "top": {"eV_against_the_top_on_the_structures_mesh": 0.0, "parting_Al1–O7_Å": 2.55, "bonded": "Al to 2 Al and 1 Sc; C to 1 Sc; H to 1 Sc; C to 1 Al and 1 Sc; O to 1 Al and 1 Sc; O to 2 Al and 1 Sc"}, "after": {"eV_against_the_top_on_the_structures_mesh": -0.09, "parting_Al1–O7_Å": 3.51, "bonded": "Al to 2 Al and 1 Sc; C to 1 Sc; H to 1 Sc; C to 1 Al and 1 Sc; O to 1 Al and 1 Sc; O to 2 Al and 1 Sc"}}, "at_the_top": {"bonds_to_the_slab_Å": {"Al1–Al(s)": [2.72, 2.9], "Al1–Sc(s)": [2.77], "C2–Sc(s)": [2.68], "H5–Sc(s)": [2.19], "C6–Al(s)": [2.25], "C6–Sc(s)": [2.44], "O7–Al(s)": [1.89], "O7–Sc(s)": [2.28], "O15–Al(s)": [2.0, 2.13], "O15–Sc(s)": [2.17]}, "own_bonds_Å": {"C2–C6": 1.53, "C6–O7": 1.49, "C6–C8": 1.5, "C8–C10": 1.34, "C10–C11": 1.49, "C10–O15": 1.39, "Al1–N20": 1.8, "C16–N20": 1.45, "N20–C21": 1.45}, "bader_charge_e": -2.46, "bader_charges_e": {"Al1": 0.78, "C2": -0.02, "C6": -0.17, "O7": -1.32, "C8": -0.01, "C10": 0.41, "C11": 0.03, "O15": -1.47, "C16": 0.35, "N20": -1.42, "C21": 0.36}, "work_function_eV": {"clean": 4.43, "with_it": 3.91}, "d_band_centre_of_the_bonded_atoms_when_clean_eV": 1.96, "largest_move_of_a_slab_atom_Å": 0.24, "wavenumbers_cm-1": "67i 31 55 68 73 88 104 137 139 147 163 176 206 220 242 244 251 272 280 294 334 356 365 438 479 527 567 598 629 701 798 891 931 970 981 1015 1020 1040 1057 1074 1119 1143 1161 1161 1258 1271 1363 1365 1371 1395 1412 1415 1417 1420 1426 1449 1468 1487 1657 2734 2835 2845 2881 2889 2918 2933 2965 2967 2991 3010 3034 3040", "structure_Å": "Al1 0.00 0.00 2.05; C2 0.41 -4.47 2.57; H3 -0.17 -4.07 3.42; H4 1.17 -5.17 2.93; H5 -0.33 -5.10 2.00; C6 1.07 -3.32 1.80; O7 -0.05 -2.45 1.34; C8 1.96 -2.60 2.76; H9 1.66 -2.61 3.82; C10 3.08 -1.95 2.42; C11 4.00 -1.19 3.31; H12 3.64 -1.22 4.35; H13 4.08 -0.14 2.98; H14 5.01 -1.62 3.27; O15 3.42 -1.96 1.08; C16 0.10 0.46 4.84; H17 -0.69 0.97 5.43; H18 0.68 -0.17 5.55; H19 0.77 1.24 4.45; N20 -0.46 -0.32 3.76; C21 -1.38 -1.34 4.21; H22 -1.79 -1.91 3.37; H23 -0.88 -2.06 4.90; H24 -2.23 -0.90 4.77; Sc(s) 0.75 1.35 -0.25; Al(s) 0.22 -1.45 -0.24; Al(s) -2.00 0.35 -0.02; Sc(s) -0.27 -4.25 -0.02; Al(s) 2.44 -3.54 0.04; Sc(s) 5.16 -2.44 -0.14; Al(s) 2.94 -0.42 -0.11"}}, "notes": ["Whatever has over nine atoms other than H is in a wider cell than the rest. Each energy is taken against its own cell's clean slab."], "run_times": ["a search for a fragment's poses with the learned potential PET-MAD (136 atoms): 1,064 s on 16 vCPUs (AMD EPYC).", "a search for a step's saddles with the learned potential PET-MAD (136 atoms): 3,096 s on 16 vCPUs (AMD EPYC).", "rev-vdW-DF2 search for a saddle and its ends in our DFT code, with the learned potential PET-MAD choosing the steps (136 atoms): 1,455 s on 16 vCPUs (Intel Xeon).", "rev-vdW-DF2 relaxation of a slab in our DFT code (112 atoms): 53 s on 16 vCPUs (AMD EPYC).", "rev-vdW-DF2 single point on a slab in our DFT code, with a search for lower electronic states, 3 runs (112 to 136 atoms): 30 to 324 s each on 16 vCPUs (AMD EPYC).", "r²SCAN+rVV10 single point on a slab in our DFT code, with a search for lower electronic states, 2 runs (112 to 136 atoms): 123 to 126 s each on 16 vCPUs (AMD EPYC).", "optB88-vdW single point on a slab in our DFT code, with a search for lower electronic states, 2 runs (112 to 136 atoms): 37 to 43 s each on 16 vCPUs (AMD EPYC).", "RPBE single point on a slab in our DFT code, with a search for lower electronic states, 2 runs (112 to 136 atoms): 31 to 43 s each on 16 vCPUs (AMD EPYC, Intel Xeon).", "searches for saddles and their ends with a learned potential, and not DFT (136 atoms): 31 s on one shared H100.", "rev-vdW-DF2 force constants of an adsorbate by finite differences in our DFT code, 4 runs (136 atoms): 797 to 1,760 s each on 16 vCPUs (AMD EPYC, Intel Xeon)."]}